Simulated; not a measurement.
{"formula": "Na(H3PO4)(HSO4)", "space_group": "P2_1", "property": "surface energy and band edges", "of": {"face": "(1 0 -1)", "termination": "NaHO, with O at 0.37 Å beneath it as cut"}, "method": {"name": "r²SCAN+rVV10 on a slab, with HSE06 for the band edges that are marked so", "program": "dft", "known_error": "In our tests on ten faces, ionisation energies were on average 0.4 eV off in HSE06 and 0.8 in r²SCAN, and up to 1.1 and 1.7 too low (MgO), and seven faces' affinities 0.3 and 0.4 eV off on average, and up to 0.9 and 1.2; the surface energy is untested."}, "notes": ["The band edges are the crystal's own, and leave out the face's states in the gap.", "Layers, chains or molecules can stay where the learned potential left them, with forces under the limit, so the outer atoms' moves are unsure.", "The cut breaks 9.4 Na–O (2.34 to 2.62 Å) and 3.1 H–O (1.00 Å) bonds per nm², besides 3.1 H···O (1.65 Å) hydrogen bonds, for the two new faces together.", "The slab is bare and stoichiometric. A learned potential (PET-OMat) chose its cut and starting positions, from which r²SCAN+rVV10 relaxed it, with its middle held. A reconstruction may have been missed.", "The remaining notes are on the crystal's structure and ground state.", "The gap in r²SCAN+rVV10 is typically 20 to 30% too narrow, by our tests."], "caution": "Some of these results are doubtful; see the notes after them.", "structure": {"cell": {"a": 5.416, "b": 6.71, "c": 8.483, "beta": 96.43}, "sites": [["Na", "2a", 0.0133, 0, 0.4461], ["H", "2a", 0.0884, 0.6398, 0.927], ["H", "2a", 0.1552, 0.5504, 0.2476], ["H", "2a", 0.4325, 0.0427, 0.868], ["H", "2a", 0.4556, 0.516, 0.7761], ["P", "2a", 0.1235, 0.251, 0.8803], ["S", "2a", 0.4588, 0.2676, 0.3613], ["O", "2a", 0.0105, 0.6374, 0.2664], ["O", "2a", 0.0466, 0.7643, 0.9853], ["O", "2a", 0.1799, 0.4596, 0.8286], ["O", "2a", 0.2862, 0.2766, 0.4802], ["O", "2a", 0.2798, 0.7684, 0.5791], ["O", "2a", 0.3622, 0.1361, 0.9429], ["O", "2a", 0.3999, 0.0609, 0.2801], ["O", "2a", 0.3999, 0.4234, 0.2396]], "relaxed_in": "r²SCAN+rVV10", "starting_structure": "a calculated one from the Materials Project", "slab": {"atoms": 150, "thickness_A": 23.9, "surface_cell": {"a": 6.71, "b": 9.54, "gamma": 90.0}}}, "values": {"surface_energy_J_per_m2": 0.34, "ionisation_energy_eV": 7.8, "electron_affinity_eV": 1.27, "ionisation_energy_hse06_eV": 8.69, "electron_affinity_hse06_eV": 0.84, "gap_at_face_eV": 6.34, "filled_surface_states_above_valence_top_eV": 0.19, "tensile_surface_stress_averaged_over_directions_N_per_m": -0.1, "outer_atoms_move_out_from_slab_middle_A": {"Na": -0.34, "O": -0.03, "H": -1.12}}, "ground_state": {"method": "r²SCAN+rVV10", "program": "dft", "energy_above_hull_meV_per_atom": 0, "magnetic_order": "none"}, "notes_on_the_results": {"notes": ["Relaxing forms new H–O bonds of 0.99 Å in place of severed ones.", "It moves H atoms by up to 1.8 Å, so the values are of a face that has rearranged, and may no longer end as it was cut.", "The gap is wider than any in our tests, so the band edges may be off by more than in those."]}, "run_times": {"this_property": ["The learned potential PET-OMat, first guess at the structure, which DFT may not use (30 atoms): 15 s on 4 vCPUs (AMD EPYC).", "The learned potential PET-OMat, screening and relaxations of candidate slabs, 4 runs: from 5.2 min (at most 128 atoms, 1 face) to 17 min (at most 128 atoms, 12 faces) on 16 vCPUs (AMD EPYC), summing to 34 min.", "r²SCAN+rVV10 relaxation in a fixed cell, 9 runs (cell with vacuum): from 26 s (60 atoms, 9 k-points, 8 steps) to 81 s (90 atoms, 6 k-points, 10 steps) on 16 vCPUs (Intel Xeon), summing to 9.0 min.", "r²SCAN+rVV10 single point, 14 runs: from 9 s (30 atoms, 54 k-points) to 43 s (150 atoms, 9 k-points, cell with vacuum) on 16 vCPUs, summing to 5.4 min.", "r²SCAN+rVV10 single point, 2 runs (30 atoms, 36 k-points): 19 s each on 4 vCPUs (Intel Xeon).", "r²SCAN+rVV10 single point with band energies, 4 runs (cell with vacuum): from 96 s (90 atoms, 12 k-points, bands at 22 k-points) to 1.9 min (150 atoms, 6 k-points, bands at 14 k-points) on 16 vCPUs (Intel Xeon), summing to 7.2 min.", "r²SCAN+rVV10 single point with band energies, 2 runs (30 atoms, bands at 1 k-point): 15 s (24 k-points) and 23 s (30 k-points) on 4 vCPUs (Intel Xeon).", "HSE06 single point with band energies (30 atoms, 24 k-points, bands at 1 k-point): 30 s on 16 vCPUs (AMD EPYC).", "HSE06 single point, 4 runs (cell with vacuum): from 45 s (60 atoms, 6 k-points) to 86 s (90 atoms, 4 k-points) on 16 vCPUs (Intel Xeon), summing to 4.3 min.", "Together these used 16 vCPU-hours.", "These runs were for 5 cuts of its faces together."]}}